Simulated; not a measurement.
{"formula": "KSb", "space_group": "P2_12_12_1", "property": "Bader charges", "method": {"name": "r²SCAN+rVV10, with Bader's analysis of the density", "program": "our DFT code", "known_error": "In our tests on over 100 crystals, our DFT code's and VASP's mean charges of an element differed by 0.01 e in the median, and by about 0.3 e at most, in perchlorates, where our DFT code's match a calculation with all the electrons."}, "notes": ["A Bader charge is not an oxidation state: in a salt it's usually smaller, and in an alloy it also counts how the atoms share the space.", "Our own script averages the atoms' charges, and gives any maximum of the density on a bond between two like atoms of a non-metal or metalloid to those atoms.", "The values leave out spin–orbit coupling.", "The remaining notes are on the crystal's structure and ground state.", "Without spin–orbit coupling, a narrow gap in r²SCAN+rVV10 of a compound of Sb, Te, Hg or Tl can be too wide as well as too narrow."], "structure": {"cell": {"a": 6.988, "b": 7.051, "c": 12.355}, "sites": [["K", "4a", 0.0942, 0.0955, 0.0796], ["K", "4a", 0.1714, 0.3435, 0.7107], ["Sb", "4a", 0.093, 0.5439, 0.9639], ["Sb", "4a", 0.1727, 0.1657, 0.3731]], "relaxed_in": "r²SCAN+rVV10", "starting_structure": "a calculated one from the Alexandria database"}, "values": {"mean_charges_e": {"K": 0.76, "Sb": -0.76}, "mean_basin_volumes_Å3": {"K": 24.4, "Sb": 51.7}}, "ground_state": {"method": "r²SCAN+rVV10", "program": "our DFT code", "energy_above_hull_meV_per_atom": 0, "magnetic_order": "none"}, "run_times": {"this_property": ["Our DFT code, r²SCAN+rVV10 single point with Bader charges (16 atoms, 64 k-points): 57 s on 16 vCPUs (AMD EPYC)."]}}